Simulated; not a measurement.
{"formula": "Na2NiCl2F2", "space_group": "C2/m", "property": "magnetic ground state among collinear orders", "method": {"name": "r²SCAN+U (U = 2.4 eV on Ni)", "program": "dft", "known_error": "On oxides and halides with a U in our tests, it told rightly whether a magnet has a net moment or is an antiferromagnet in 158 of 184, missed measured ordered moments by 0.3 μB on average, and gave an order to 10 of 11 that really have none. Its competing phases and elements may have used any of our builds. Put on one zero, their energies agreed within 0.13 meV per atom in nine of ten, but about one magnetic run in fifty ended in another state."}, "notes": ["The moments are spins alone, and a site's is that within a sphere whose radius is about 0.4 of its atom's shortest bond.", "In our tests on five chlorides and bromides, the gap in r²SCAN with a U was up to 1.5 eV too narrow. We have tested no fluoride, whose gap may be several eV too narrow."], "caution": "Some of these results are doubtful; see the notes after them.", "values": {"magnetic_order": "ferromagnetic", "kind_of_order_is_decided_in_this_method": false, "net_moment_μB_per_formula_unit": 2.0, "magnetisation_T": 0.2, "site_moments_μB": {"Ni": 1.67, "Cl": 0.07, "F": 0.03}, "list_of_orders": [{"order": "spins opposed in none of the Ni–Ni pairs at 3.58 Å, all at 6.19 Å and 2/3 at 6.43 Å", "energy_meV_per_magnetic_atom": -0.2}, {"order": "spins opposed in none of the Ni–Ni pairs at 3.58 Å, none at 6.19 Å and all at 6.43 Å", "energy_meV_per_magnetic_atom": -0.1}, {"order": "spins opposed in none of the Ni–Ni pairs at 3.58 Å, all at 6.19 Å and 1/3 at 6.43 Å", "energy_meV_per_magnetic_atom": -0.1}, {"order": "parallel spins", "energy_meV_per_magnetic_atom": 0}, {"order": "spins opposed in all of the Ni–Ni pairs at 3.58 Å, half at 6.19 Å and 2/3 at 6.43 Å", "energy_meV_per_magnetic_atom": 4.8}]}, "structure": {"cell": {"a": 11.841, "b": 3.578, "c": 6.426, "beta": 120.16}, "sites": [["Na", "4i", 0.2077, 0, 0.6704], ["Ni", "2a", 0, 0, 0], ["Cl", "4i", 0.4268, 0, 0.1687], ["F", "4i", 0.1711, 0, 0.292]], "relaxed_in": "r²SCAN+U (U = 2.4 eV on Ni)", "starting_structure": "a calculated one from the Alexandria database"}, "ground_state": {"method": "r²SCAN+U", "program": "dft", "energy_above_hull_meV_per_atom": 29}, "notes_on_the_results": {"notes": ["By their coarse meshes of k-points, the list's energies can be several meV off.", "The magnetic order is undecided, since the lowest states are too close to rank with confidence. One of them has opposed spins and no net moment, and the values are for another.", "No state is clearly lower than this one, of those found from nine collinear starts. The list's distances and energies, per Ni, are from rougher runs with fewer k-points, on the structure relaxed from parallel spins. With the full k-points, and relaxed only where that promised a gain, the best other state lies 0.2 meV per Ni lower. That is so slight that parallel spins are shown by convention. In the rougher runs, an opposed order at +1.2 meV per Ni has a gap in r²SCAN+U that is 0.29 eV wider than parallel spins'. The list leaves out further states, from +1.2 up."]}}